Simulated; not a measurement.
{"material": "amorphous SiO₂/largely crystalline HfO₂ with an oxide layer of 75% Eu and 25% Ga", "family": "dipole layers between amorphous silica and largely crystalline hafnia", "design": {"dopant": "Ga", "codopant": "Eu", "share": 75}, "added_cations_1e14_per_cm2": {"Eu": 5.44, "Ga": 1.81}, "method": "Learned potentials made this structure. NEP89 quenched the two films, and PET-MAD relaxed them, and then, with every mass set to 25 u, melted the middle of the stack at 5000 K, held it at 3200 K for 4.5 ps, cooled it to 1400 K in 9 ps and then to 100 K, and relaxed it. r²SCAN in VASP at 420 eV (PAW, Γ point, dipole correction) then relaxed it for up to 12 steps, towards 0.12 eV/Å. Atoms tagged 0 stayed where the potentials put them, and those tagged 2 moved as one body. A threshold shift is the vacuum step of a blank, which is the same stack with a layer of HfO₂, less this stack's. The learned potential is poor for open 4f shells, so it melted Y in place of Eu, and only the DFT relaxation tells the two apart. There Eu is trivalent, with its 4f electrons held in the core, so their levels are left out of the gap. Our DFT code has no PAW file of Eu, Gd or Yb with 4f in the core, so VASP calculated these cells. The undoped ones are our DFT code's.", "check_against_measurements": "This method missed its check: for six elements, differences between mean shifts were 0.32 V off, where 0.25 was allowed and predicting no change gives 0.44. That supports a large change's direction, and not its size. The other quantities are unchecked. No measured shift was compared for Eu. No measured shift was compared for Ga.", "limits": "There is no silicon channel, gate metal or fixed charge, and the layer was put at the interface by hand. The potentials have no explicit long-range electrostatics. PET-MAD's energies favour large dipoles more than r²SCAN's do, so it probably exaggerates differences between layers. The slab's free faces can set its gap. The melt's height is fixed by an assumed volume for each oxide, which the added thickness mostly repeats.", "note": "This is one small glass. Its step scatters from glass to glass by 0.6 to 1.2 V, depending on the layer, so only the mean of many is a prediction. A state's shares are of its weight inside VASP's PAW spheres, and another division would give other shares.", "zero_of_the_shifts": "The blank only adds HfO₂ to HfO₂, which should shift nothing, yet its vacuum step lies 0.26 ± 0.05 V from that of the stack with no layer, for an unknown cause. So the zero of these shifts is unsure by about that much, and those from the blank were mostly more negative than the measured ones.", "threshold_shift_of_all_cells_V": {"mean": -0.338, "standard_error": 0.074, "cells": 128, "mean_from_the_stack_with_no_layer": -0.073}, "r2SCAN": {"vacuum_step_hafnia_less_silica_eV": -1.309, "slab_gap_eV": 3.454, "highest_filled_state_shares": {"Si": 0.0, "O": 0.89, "Hf": 0.05, "Eu": 0.06, "Ga": 0.0}, "lowest_empty_state_shares": {"Si": 0.0, "O": 0.31, "Hf": 0.25, "Eu": 0.02, "Ga": 0.43}, "threshold_shift_V": -0.783, "largest_force_left_eV_per_angstrom": 0.106, "dopants": {"Eu": {"effective_coordination_number": 5.34, "oxygen_bond_angstrom": 2.315, "share_of_its_oxygens_on_Si": 0.38, "share_of_its_oxygens_on_Hf": 0.65}, "Ga": {"effective_coordination_number": 3.94, "oxygen_bond_angstrom": 1.886, "share_of_its_oxygens_on_Si": 0.38, "share_of_its_oxygens_on_Hf": 0.62}}, "Si_O_Si_bridges": 43, "oxygens_on_one_Si": 10, "O_O_bonds": 0}, "structure_from_the_learned_potentials": {"cell_angstrom": [10.5, 10.5, 29.0], "elements": "Si O Si Si Si O O O O Si O O Si O O O O O Si O O Si O O Si Si O Si O Si O O O O Si O O Si O Si O O O Si Si O Si Si Si O Si O O O Si O O O O O O O O Si O O O O O Si O O O Hf Hf Hf Hf Hf Hf O Hf O Hf O O O O O Hf Hf O O O O Hf O O O Hf O O O O O Hf O O O O Hf Hf Hf Hf O O O O O O O O Hf O Hf O O O Hf O O O O Hf O O O O Hf O Hf O O Hf O Eu O O O Eu O O Ga Eu O O Eu Eu O Ga O Eu O O O", "tags": "11110110001110111110001100100110001001000111100100111100011001000011011112122121111121212221122221111212121121221211221111211221112211222222122211111111111111111111", "positions_angstrom": [[9.644, 7.289, 11.818], [10.295, 1.834, 11.66], [5.564, 8.741, 10.884], [2.283, 7.26, 9.447], [8.864, 7.868, 6.318], [2.534, 2.582, 13.375], [1.606, 5.913, 9.975], [5.533, 2.681, 6.656], [7.373, 4.471, 6.016], [2.384, 2.802, 8.871], [2.269, 8.31, 10.681], [9.005, 3.646, 10.319], [5.138, 5.689, 11.651], [10.433, 10.126, 8.546], [4.424, 9.658, 10.137], [8.646, 1.137, 9.726], [9.128, 8.014, 10.432], [3.14, 1.584, 9.653], [7.984, 7.511, 9.38], [9.747, 3.645, 5.367], [7.304, 3.575, 8.46], [9.928, 2.061, 5.747], [5.007, 7.366, 11.558], [10.054, 5.782, 11.351], [4.35, 5.27, 8.776], [6.373, 3.944, 7.166], [3.83, 4.921, 12.282], [0.784, 9.171, 7.534], [3.167, 4.187, 8.656], [2.63, 4.266, 13.15], [1.305, 4.381, 12.245], [6.188, 0.344, 5.637], [8.029, 0.079, 7.482], [1.421, 7.861, 8.22], [0.804, 4.786, 10.779], [2.064, 2.247, 7.408], [4.922, 0.519, 7.989], [6.177, 0.989, 11.973], [10.311, 8.581, 6.397], [8.949, 4.845, 6.148], [3.718, 6.763, 8.855], [1.924, 10.383, 12.473], [8.608, 7.494, 13.064], [8.479, 4.506, 9.028], [4.502, 0.677, 9.552], [1.906, 10.106, 6.851], [2.13, 1.106, 6.274], [8.912, 2.125, 10.968], [5.07, 1.144, 6.489], [5.334, 5.141, 7.507], [3.719, 8.19, 14.685], [6.262, 9.83, 11.924], [5.557, 1.443, 10.535], [7.894, 5.905, 9.557], [7.746, 10.481, 5.876], [3.649, 1.097, 5.691], [9.071, 6.394, 5.643], [5.204, 5.094, 10.136], [6.405, 5.358, 12.54], [9.815, 1.931, 7.376], [0.899, 1.515, 5.276], [2.967, 8.116, 13.238], [9.45, 4.824, 7.705], [9.256, 0.728, 8.315], [8.181, 7.773, 7.803], [7.981, 8.925, 5.437], [4.031, 9.783, 15.08], [5.46, 1.503, 13.328], [8.751, 1.072, 5.159], [1.928, 8.799, 12.188], [6.63, 8.278, 9.765], [1.127, 3.421, 9.811], [9.103, 9.097, 19.147], [7.136, 9.103, 23.412], [8.673, 4.486, 16.664], [8.886, 6.519, 22.313], [5.384, 1.267, 22.31], [3.458, 5.1, 19.691], [5.384, 6.516, 22.314], [8.855, 6.352, 20.227], [7.36, 4.942, 19.661], [6.797, 3.198, 19.005], [0.289, 2.078, 16.125], [0.231, 6.55, 17.893], [1.883, 10.398, 23.781], [9.144, 4.356, 18.696], [0.139, 5.11, 21.833], [1.93, 6.356, 20.242], [0.135, 9.105, 23.412], [1.884, 6.517, 22.317], [0.131, 10.359, 21.828], [0.346, 1.465, 18.085], [1.761, 1.159, 20.239], [3.633, 10.354, 21.826], [0.135, 3.853, 23.414], [7.136, 2.38, 22.022], [1.882, 2.704, 23.838], [5.37, 6.039, 20.118], [9.182, 7.835, 17.399], [4.008, 3.222, 19.051], [7.11, 8.298, 17.553], [8.886, 7.954, 23.839], [1.353, 9.288, 18.636], [5.384, 10.395, 23.783], [7.359, 10.007, 19.691], [0.136, 7.636, 22.022], [7.59, 10.401, 14.792], [10.453, 1.165, 14.302], [8.883, 10.396, 23.787], [5.467, 7.269, 18.373], [8.886, 1.268, 22.312], [3.635, 9.103, 23.411], [0.091, 0.056, 19.598], [1.884, 7.957, 23.841], [5.525, 8.816, 19.864], [4.39, 8.729, 17.504], [7.137, 10.353, 21.827], [3.634, 7.629, 22.025], [7.251, 4.296, 15.212], [6.869, 5.774, 17.965], [8.66, 6.446, 15.996], [5.53, 1.962, 18.328], [0.134, 2.387, 22.019], [2.24, 2.252, 18.564], [3.769, 6.032, 17.968], [7.136, 7.63, 22.023], [8.882, 5.145, 23.784], [2.509, 9.4, 17.069], [8.798, 0.918, 20.208], [1.873, 0.467, 16.027], [5.385, 2.703, 23.836], [3.631, 5.102, 21.831], [0.122, 5.516, 19.595], [5.488, 0.994, 20.205], [7.132, 5.104, 21.828], [3.634, 2.38, 22.023], [5.383, 5.145, 23.786], [3.633, 3.852, 23.414], [8.886, 2.704, 23.84], [1.882, 1.269, 22.309], [2.304, 2.881, 16.606], [5.385, 7.954, 23.837], [7.135, 3.851, 23.412], [1.884, 5.146, 23.793], [9.446, 9.565, 14.192], [6.777, 0.382, 18.036], [7.681, 1.775, 12.054], [2.548, 7.737, 15.79], [7.195, 2.145, 14.732], [5.442, 1.722, 16.222], [8.78, 2.403, 16.278], [1.08, 1.467, 12.833], [7.048, 6.315, 14.303], [1.612, 4.15, 19.032], [3.603, 0.564, 18.371], [1.948, 5.413, 16.5], [6.064, 9.738, 16.21], [2.617, 4.963, 14.574], [4.202, 10.147, 19.938], [0.37, 8.266, 12.452], [3.611, 1.462, 14.995], [9.959, 9.036, 16.141], [0.089, 4.173, 16.088], [5.205, 7.524, 14.849]]}, "structure_after_r2SCAN": {"cell_angstrom": [10.5, 10.5, 29.0], "elements": "Si O Si Si Si O O O O Si O O Si O O O O O Si O O Si O O Si Si O Si O Si O O O O Si O O Si O Si O O O Si Si O Si Si Si O Si O O O Si O O O O O O O O Si O O O O O Si O O O Hf Hf Hf Hf Hf Hf O Hf O Hf O O O O O Hf Hf O O O O Hf O O O Hf O O O O O Hf O O O O Hf Hf Hf Hf O O O O O O O O Hf O Hf O O O Hf O O O O Hf O O O O Hf O Hf O O Hf O Eu O O O Eu O O Ga Eu O O Eu Eu O Ga O Eu O O O", "tags": "11110110001110111110001100100110001001000111100100111100011001000011011112122121111121212221122221111212121121221211221111211221112211222222122211111111111111111111", "positions_angstrom": [[9.756, 7.095, 11.769], [10.362, 1.823, 11.648], [5.648, 8.708, 10.859], [2.29, 7.249, 9.428], [8.864, 7.868, 6.318], [2.749, 2.36, 13.096], [1.614, 5.933, 10.033], [5.533, 2.681, 6.656], [7.373, 4.471, 6.016], [2.384, 2.802, 8.871], [2.37, 8.338, 10.617], [9.004, 3.571, 10.277], [5.299, 5.628, 11.582], [10.433, 10.126, 8.546], [4.499, 9.634, 10.125], [8.671, 1.078, 9.744], [9.298, 7.879, 10.393], [3.165, 1.579, 9.647], [8.072, 7.477, 9.379], [9.747, 3.645, 5.367], [7.304, 3.575, 8.46], [9.928, 2.061, 5.747], [5.134, 7.3, 11.493], [10.064, 5.553, 11.361], [4.35, 5.27, 8.776], [6.373, 3.944, 7.166], [3.996, 4.824, 12.163], [0.784, 9.171, 7.534], [3.167, 4.187, 8.656], [2.886, 4.049, 13.04], [1.492, 4.38, 12.289], [6.188, 0.344, 5.637], [8.029, 0.079, 7.482], [1.421, 7.861, 8.22], [0.91, 4.732, 10.83], [2.064, 2.247, 7.408], [4.922, 0.519, 7.989], [6.261, 0.937, 11.934], [10.311, 8.581, 6.397], [8.949, 4.845, 6.148], [3.718, 6.763, 8.855], [1.766, 10.133, 12.579], [8.757, 7.373, 13.008], [8.493, 4.48, 9.031], [4.529, 0.663, 9.554], [1.906, 10.106, 6.851], [2.13, 1.106, 6.274], [8.972, 2.088, 10.953], [5.07, 1.144, 6.489], [5.334, 5.141, 7.507], [3.96, 7.944, 14.571], [6.329, 9.79, 11.9], [5.597, 1.425, 10.528], [7.927, 5.881, 9.57], [7.746, 10.481, 5.876], [3.649, 1.097, 5.691], [9.071, 6.394, 5.643], [5.294, 5.072, 10.058], [6.581, 5.263, 12.43], [9.815, 1.931, 7.376], [0.899, 1.515, 5.276], [3.157, 7.967, 13.149], [9.45, 4.824, 7.705], [9.256, 0.728, 8.315], [8.181, 7.773, 7.803], [7.981, 8.925, 5.437], [4.248, 9.521, 15.038], [5.602, 1.401, 13.323], [8.751, 1.072, 5.159], [2.04, 8.603, 12.165], [6.767, 8.303, 9.783], [1.157, 3.399, 9.84], [9.483, 8.727, 18.997], [7.618, 8.664, 23.26], [9.002, 4.19, 16.621], [9.368, 6.08, 22.161], [5.866, 0.828, 22.158], [3.944, 4.694, 19.554], [5.866, 6.077, 22.162], [9.321, 5.96, 20.114], [7.842, 4.552, 19.558], [7.201, 2.888, 18.781], [0.558, 1.789, 16.144], [0.603, 6.212, 17.823], [2.365, 9.959, 23.629], [9.609, 3.948, 18.649], [0.621, 4.671, 21.681], [2.418, 5.937, 20.102], [0.617, 8.667, 23.26], [2.366, 6.078, 22.165], [0.613, 9.92, 21.676], [0.734, 1.117, 18.07], [2.233, 0.728, 20.105], [4.115, 9.916, 21.674], [0.617, 3.414, 23.262], [7.618, 1.941, 21.87], [2.364, 2.265, 23.686], [5.856, 5.642, 19.969], [9.543, 7.459, 17.266], [4.426, 2.802, 18.958], [7.466, 7.885, 17.244], [9.368, 7.516, 23.688], [1.768, 8.909, 18.528], [5.866, 9.957, 23.631], [7.803, 9.679, 19.565], [0.618, 7.197, 21.87], [7.948, 10.118, 14.64], [10.606, 1.115, 14.274], [9.365, 9.957, 23.635], [5.914, 6.903, 18.222], [9.368, 0.829, 22.16], [4.117, 8.664, 23.259], [0.529, -0.347, 19.487], [2.366, 7.518, 23.689], [6.028, 8.419, 19.699], [4.722, 8.31, 17.443], [7.619, 9.914, 21.675], [4.116, 7.19, 21.873], [7.601, 4.034, 15.163], [7.456, 5.445, 17.858], [9.16, 6.086, 15.842], [5.958, 1.597, 18.187], [0.616, 1.948, 21.867], [2.65, 1.878, 18.472], [4.294, 5.594, 17.835], [7.618, 7.191, 21.871], [9.364, 4.706, 23.632], [2.872, 9.111, 16.95], [9.253, 0.535, 20.083], [2.081, 0.136, 15.932], [5.867, 2.265, 23.684], [4.113, 4.664, 21.679], [0.575, 5.131, 19.478], [5.941, 0.592, 20.058], [7.614, 4.665, 21.676], [4.116, 1.942, 21.871], [5.865, 4.706, 23.634], [4.115, 3.413, 23.262], [9.368, 2.265, 23.688], [2.364, 0.83, 22.157], [2.643, 2.514, 16.539], [5.867, 7.516, 23.685], [7.617, 3.412, 23.26], [2.366, 4.708, 23.641], [9.89, 9.348, 14.11], [7.188, 0.011, 17.903], [7.759, 1.714, 12.036], [2.848, 7.427, 15.693], [7.59, 1.88, 14.611], [5.789, 1.408, 16.134], [9.072, 2.121, 16.326], [1.177, 1.379, 12.767], [7.339, 6.078, 14.275], [2.072, 3.795, 18.875], [4.019, 0.19, 18.186], [2.331, 5.081, 16.466], [6.378, 9.448, 16.038], [3.072, 4.509, 14.543], [4.655, 9.73, 19.745], [0.584, 7.87, 12.414], [3.848, 1.298, 14.913], [10.322, 8.729, 16.092], [0.432, 3.829, 16.059], [5.441, 7.291, 14.678]]}, "run_times": ["melt and quench of 2 cells with the learned potential PET-MAD, 64 runs (164 atoms): 2,820 to 4,438 s each on 4 vCPUs (AMD EPYC, Intel Xeon).", "r²SCAN relaxation in VASP, 128 runs (164 atoms): 998 to 4,667 s each on 16 vCPUs (AMD EPYC, Intel Xeon).", "HSE06 single point in VASP, 4 runs (164 atoms): 1,735 to 1,908 s each on 16 vCPUs (AMD EPYC, Intel Xeon)."]}